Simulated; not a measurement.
{"formula": "La2Rh3InAs4", "space_group": "P-4m2", "property": "relaxed structure and formation energy", "method": {"name": "r²SCAN", "program": "dft", "known_error": "On compounds other than oxides and halides in our tests, it missed measured formation enthalpies by 0.06 eV per atom and volumes by 1.6% on average. Its competing phases and elements may have used any of our builds. Put on one zero, their energies agreed within 0.13 meV per atom in nine of ten, but about one magnetic run in fifty ended in another state."}, "notes": ["A learned potential took the relaxation's first steps, and DFT finished it. No distortion of lower symmetry was looked for, except any that an order of spins or orbitals brings, so the crystal may be unstable against one.", "The hull is built from a list of measured and predicted phases of these elements, in the same method. Most of those were relaxed by a learned potential and then loosely by DFT, which in a few left the potential's cell as it was.", "In our tests the cohesive energies of 22 transition metals missed by 0.4 eV per atom on average, and a compound carries its elements' errors in proportion.", "The states at the Fermi level are averaged over about 0.1 eV.", "A label such as Rh1 counts that element's sites, in the structure's order.", "Our list of phases has no other structure of this formula, so none was compared."], "values": {"formation_energy_eV_per_atom": -0.928, "energy_above_hull_meV_per_atom": 135, "cohesive_energy_eV_per_atom": 4.73, "band_gap_eV": 0.0, "states_at_fermi_level_per_eV_per_atom": 0.37, "unenhanced_sommerfeld_coefficient_mJ_per_K2_per_mol_of_atoms": 0.88, "density_g_per_cm3": 8.36, "volume_Å3_per_atom": 19.87, "magnetic_order": "none", "dimensions_of_bonding": 3, "is_polar": false, "nearest_neighbours_Å": {"Rh–As": 2.45, "In–As": 2.71, "La–As": 3.25}, "neighbours": {"La": "8 As (4 at 3.25 and 4 at 3.31 Å), 7 Rh (4 at 3.34, 1 at 3.54 and 2 at 3.55 Å) and 2 In at 3.55 Å", "Rh1": "4 As at 2.71 Å, 4 In at 3.09 Å and 4 La at 3.55 Å [RhAs₄ tetrahedron]", "Rh2": "5 As (1 at 2.45 and 4 at 2.47 Å) and 5 La (4 at 3.34 and 1 at 3.54 Å) [distorted RhAs₅ square pyramid]", "In": "4 As at 2.71 Å, 4 Rh at 3.09 Å and 4 La at 3.55 Å [InAs₄ tetrahedron]", "As1 and As2": "4 Rh at 2.47 Å and 4 La at 3.25 Å", "As3": "3 Rh (1 at 2.45 and 2 at 2.71 Å), 2 In at 2.71 Å and 4 La at 3.31 Å"}, "shortest_distances_of_other_pairs_Å": {"Rh–Rh": 3.85}, "lowest_mixture_of_other_formulas": [{"formula": "Rh2InAs", "space_group": "P2_1/c", "share_of_atoms": 0.4, "formation_energy_eV_per_atom": -0.539, "structure_is_from": "Alexandria"}, {"formula": "LaAs", "space_group": "Fm-3m", "share_of_atoms": 0.333, "formation_energy_eV_per_atom": -1.838, "structure_is_from": "the Materials Project"}, {"formula": "LaRh2As2", "space_group": "P4/nmm", "share_of_atoms": 0.167, "formation_energy_eV_per_atom": -1.066, "structure_is_from": "the Materials Project"}, {"formula": "RhAs2", "space_group": "P2_1/c", "share_of_atoms": 0.1, "formation_energy_eV_per_atom": -0.568, "structure_is_from": "the Materials Project"}], "energy_above_that_mixture_meV_per_atom": 135}, "structure": {"cell": {"a": 4.376, "c": 10.379}, "sites": [["La", "2g", 0, 0.5, 0.2688], ["Rh", "1a", 0, 0, 0], ["Rh", "2g", 0, 0.5, 0.61], ["In", "1b", 0.5, 0.5, 0], ["As", "1c", 0.5, 0.5, 0.5], ["As", "1d", 0, 0, 0.5], ["As", "2g", 0, 0.5, 0.8456]], "relaxed_in": "r²SCAN", "before_relaxation": {"source": "a calculated one from the Alexandria database", "space_group": "P-4m2", "cell": {"a": 4.395, "c": 10.469}, "sites": [["La", "2g", 0, 0.5, 0.2692], ["Rh", "1a", 0, 0, 0], ["Rh", "2g", 0, 0.5, 0.6119], ["In", "1b", 0.5, 0.5, 0], ["As", "1c", 0.5, 0.5, 0.5], ["As", "1d", 0, 0, 0.5], ["As", "2g", 0, 0.5, 0.8451]]}}, "notes_on_the_results": {"notes": ["Through its 8 As, La shares faces with 4 La and 5 Rh, edges with 4 La, 2 Rh and 2 In, and corners with 4 La, 8 Rh and 4 In. Through its 4 As, Rh1 shares edges with 4 La and 4 In, and corners with 8 La and 8 Rh (Rh–As–Rh 108 to 126°). Through its 5 As, Rh2 shares faces with 5 La, edges with 4 Rh, and corners with 4 La, 6 Rh (Rh–As–Rh 125 to 126°) and 2 In. Through its 4 As, In shares edges with 4 La and 4 Rh, and corners with 8 La, 4 Rh and 4 In (In–As–In 108°).", "The formation energy is relative to double hcp La, fcc Rh, tetragonal In and black As (not its usual form).", "No lower state came from starting with parallel spins."]}, "run_times": {"relaxation_and_ground_state": ["The learned potential PET-MAD, first guess at the structure, which DFT may not use (10 atoms): 13 s on 4 vCPUs (AMD EPYC).", "r²SCAN single point, 5 runs (10 atoms): from 17 s (192 k-points, light settings) to 37 s (432 k-points) on 4 vCPUs (Intel Xeon), summing to 2.3 min.", "r²SCAN relaxation (10 atoms, 196 k-points, 5 steps): 17 s on 16 vCPUs (Intel Xeon).", "r²SCAN single point with band energies (10 atoms, 256 k-points, bands at 115 k-points): 16 s on 16 vCPUs (Intel Xeon).", "Together these used 19 vCPU-minutes."]}}